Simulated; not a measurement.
{"material": "P4₂/mnm IrO₂(100) on P6/mmm ScB₂(10-11)", "family": "joints between two conductors", "design": {"substrate": "ScB2", "film": "IrO2", "fit": 1}, "method": "One abrupt interface between two stoichiometric slabs in vacuum, at 0 K, with the film strained to the substrate. Indices are on the axes of each space group's standard setting. Each crystal was relaxed beforehand in r²SCAN+rVV10 in VASP. The learned potential PET-MAD ranked its faces and endings, and with D3 chose the arrangement, and but for magnetic metals and some other magnets set the film's thinning and inner displacements and each slab's far face, which DFT holds as they are. r²SCAN+rVV10 in our DFT code (PAW, 480 eV, dipole correction) relaxed up to 6 Å on each side of the interface, and the same atoms of each slab alone, for up to three pairs of endings. The values are those of the pair with the highest work of separation less the cost of its two cuts, which is the potential's less what the bare slabs gain in DFT.", "check_against_measurements": {"summary": "The works were compared with published values for 30 pairs. The 6 pairs of solid elements, whose values rest on estimated surface energies, were 0.27 J/m² off (root mean square), but the 24 of a metal on a carbide, nitride or boride, mostly measured as liquid drops and then raised by 28% (the median by which the solid metals' calculated surface energies exceed their liquids' measured surface tensions), were 1.3 J/m² too high on average, and their differences hardly beat predicting none (1.15 against 1.26 J/m²). The work functions of 41 faces, nearly all of elements, were 0.31 eV off, and 0.11 eV too low on average. Works between other compounds, and the distance, are unchecked. About a fifth of the library was added after this comparison: most of its magnets, ordered alloys and semimetals, every crystal of over 24 atoms, and those with Pr, Nd or a noble gas.", "properties": {"work of separation": {"bar": "missed, with an error in a change of 1.18 J/m², against a bar of 0.45 and 1.44 for predicting no change", "least_change_taken_as_resolved": "1.45 J/m²"}, "contact potential": {"bar": "missed, with an error in a change of 0.41 eV, against a bar of 0.30 and 0.82 for predicting no change", "least_change_taken_as_resolved": "0.45 eV"}}}, "warnings": ["Nothing tests how far the two crystals would react in time, or whether this interface could be grown. Other faces, endings or oxygen contents can give very different values."], "caution": "Some of these results are doubtful; see the notes after them.", "substrate": {"formula": "ScB2", "space_group": "P6/mmm", "lattice_lengths_A": [3.143, 3.143, 3.53], "face": "(10-11)", "cells_in_the_ending": 1, "outer_planes_before_relaxing": "B, Sc at 0.4 Å, B at 0.7 Å, B at 2.2 Å", "on_the_relaxed_bare_face": "each element's outermost atom lies at a depth of 0.0 Å for B and 0.1 Å for Sc", "bare_work_function_eV": 3.84}, "film": {"formula": "IrO2", "space_group": "P4_2/mnm", "lattice_lengths_A": [4.47, 4.47, 3.159], "face": "(100)", "cells_in_the_ending": 1, "outer_planes_before_relaxing": "O, Ir at 0.9 Å, O at 1.7 Å, O at 2.2 Å", "on_the_relaxed_bare_face": "each element's outermost atom lies at a depth of 0.0 Å for O and 0.9 Å for Ir", "note": "The lattice lengths are the unstrained crystal's, and the bare levels the strained film's.", "bare_work_function_eV": 6.12}, "fit": "2 cells of IrO₂(100) on 2 of ScB₂(10-11), with [001] along [1-210], in 28.0 Å² and 72 atoms; the film is strained by −0.3% and −0.5% in the plane and +0.7% along its normal", "values": {"work_of_separation_J_per_m2": 4.87, "shortest_distance_across_A": 1.43, "contact_potential_eV": 2.27}, "standard_errors": {}, "definitions": {"work_of_separation_J_per_m2": "The energy to part the interface into two relaxed slabs, with the film still strained.", "shortest_distance_across_A": "The shortest distance between an atom of the substrate and one of the film.", "contact_potential_eV": "The film's work function less the substrate's, on the bare faces that join."}, "search": ["the learned potential PET-MAD, with D3's dispersion, relaxed 32 placings, and has a work of separation of 4.92 J/m² for this one", "ScB₂ ends, before relaxing and in one cell of its face, in B, Sc at 0.4 Å, B at 0.7 Å, B at 2.2 Å", "IrO₂ ends, before relaxing and in one cell of its face, in O, Ir at 0.9 Å, O at 1.7 Å, O at 2.2 Å"], "other_endings": [], "bonding": "shortest distance across 1.43 Å (O–B, the film's atom first); contacts within 1.17 times their covalent radii and 0.7 Å of both atoms' shortest: O–B 7.1 per nm² at 1.43 Å, O–Sc 10.7 per nm² at 2.00–2.33 Å, Ir–B 10.7 per nm² at 2.10–2.41 Å, Ir–Sc 3.6 per nm² at 2.78 Å", "structure": {"cell_A": [[3.143, 0.0, 0.0], [0.0, 8.915, 0.0], [0.0, 0.0, 38.4]], "symbols": "B Sc B B Sc B B Sc B B Sc B B Sc B B Sc B B Sc B B Sc B B Sc B B Sc B B Sc B B Sc B O Ir O O Ir O O Ir O O Ir O O Ir O O Ir O O Ir O O Ir O O Ir O O Ir O O Ir O O Ir O", "substrate_atoms": 36, "positions_from_the_learned_potential_A": [[0.0, 2.53, 6.59], [1.57, 0.63, 6.68], [1.58, 3.1, 7.04], [1.57, 4.27, 8.51], [0.0, 2.3, 8.94], [1.57, 0.34, 9.22], [1.57, 1.43, 10.68], [1.57, 3.94, 11.03], [0.0, 1.98, 11.39], [3.14, 3.08, 12.83], [1.57, 1.12, 13.19], [1.57, 3.63, 13.54], [0.0, 0.27, 14.99], [0.0, 2.77, 15.27], [1.58, 0.78, 15.72], [1.58, 1.92, 17.08], [0.01, 0.04, 17.61], [0.02, 2.48, 17.65], [1.57, 6.99, 6.59], [0.0, 5.09, 6.68], [0.0, 7.56, 7.04], [0.0, 8.73, 8.51], [1.57, 6.76, 8.94], [3.14, 4.8, 9.22], [0.0, 5.89, 10.68], [3.14, 8.4, 11.03], [1.57, 6.43, 11.39], [1.57, 7.54, 12.83], [3.14, 5.58, 13.19], [0.0, 8.09, 13.53], [1.57, 4.72, 15.0], [1.58, 7.23, 15.26], [3.13, 5.25, 15.7], [0.01, 6.4, 17.04], [1.51, 4.56, 17.73], [1.58, 6.99, 17.59], [2.74, 4.62, 31.81], [1.17, 4.07, 30.81], [2.74, 3.14, 29.98], [1.18, 5.36, 29.4], [2.75, 6.26, 28.56], [1.18, 2.69, 27.71], [2.75, 4.93, 27.14], [1.18, 4.04, 26.29], [2.75, 3.14, 25.47], [1.18, 5.37, 24.86], [2.75, 6.25, 24.04], [1.17, 2.77, 23.22], [2.73, 4.99, 22.53], [1.16, 4.05, 21.73], [2.68, 3.01, 21.07], [1.29, 5.3, 19.97], [2.9, 6.48, 19.36], [3.07, 3.6, 18.55], [2.74, 0.16, 31.81], [1.17, 8.53, 30.81], [2.74, 7.59, 29.98], [1.18, 0.91, 29.4], [2.75, 1.81, 28.56], [1.18, 7.15, 27.71], [2.75, 0.47, 27.14], [1.18, 8.5, 26.29], [2.75, 7.6, 25.47], [1.18, 0.91, 24.86], [2.75, 1.83, 24.03], [1.19, 7.16, 23.25], [2.77, 0.48, 22.61], [1.21, 8.46, 21.82], [2.8, 7.43, 21.12], [1.1, 0.75, 20.34], [2.18, 1.98, 19.45], [1.52, 7.94, 18.69]], "relaxed_positions_A": [[0.0, 2.53, 6.59], [1.57, 0.63, 6.68], [1.58, 3.1, 7.04], [1.57, 4.27, 8.51], [0.0, 2.3, 8.94], [1.57, 0.34, 9.22], [1.57, 1.43, 10.68], [1.57, 3.94, 11.03], [0.0, 1.98, 11.39], [3.14, 3.08, 12.83], [1.57, 1.14, 13.2], [1.57, 3.64, 13.55], [0.0, 0.3, 14.98], [-0.0, 2.8, 15.3], [1.58, 0.8, 15.72], [1.58, 1.96, 17.08], [0.03, 0.13, 17.65], [0.03, 2.53, 17.64], [1.57, 6.99, 6.59], [0.0, 5.09, 6.68], [0.0, 7.56, 7.04], [0.0, 8.73, 8.51], [1.57, 6.76, 8.94], [3.14, 4.8, 9.22], [0.0, 5.89, 10.68], [3.14, 8.4, 11.03], [1.57, 6.43, 11.39], [1.57, 7.54, 12.83], [3.14, 5.59, 13.2], [0.0, 8.11, 13.54], [1.56, 4.75, 14.98], [1.57, 7.27, 15.28], [3.12, 5.3, 15.68], [-0.01, 6.46, 17.03], [1.49, 4.61, 17.75], [1.56, 7.03, 17.57], [2.81, 4.66, 31.83], [1.24, 4.11, 30.83], [2.81, 3.17, 30.0], [1.24, 5.4, 29.42], [2.81, 6.3, 28.58], [1.24, 2.73, 27.73], [2.82, 4.96, 27.16], [1.24, 4.08, 26.31], [2.82, 3.18, 25.49], [1.24, 5.4, 24.88], [2.82, 6.28, 24.06], [1.24, 2.79, 23.24], [2.8, 5.01, 22.56], [1.24, 4.08, 21.75], [2.76, 3.03, 21.08], [1.38, 5.34, 19.96], [2.97, 6.55, 19.42], [3.06, 3.63, 18.54], [2.81, 0.2, 31.83], [1.24, 8.56, 30.83], [2.81, 7.63, 30.0], [1.24, 0.94, 29.42], [2.81, 1.84, 28.58], [1.24, 7.19, 27.73], [2.82, 0.51, 27.16], [1.24, 8.53, 26.31], [2.82, 7.63, 25.49], [1.24, 0.95, 24.88], [2.82, 1.86, 24.05], [1.26, 7.2, 23.3], [2.85, 0.51, 22.65], [1.28, 8.5, 21.86], [2.86, 7.46, 21.2], [1.18, 0.73, 20.35], [2.17, 2.02, 19.42], [1.45, 7.8, 18.78]], "largest_force_eV_per_A": 0.026}, "notes_on_the_results": {"warnings": ["The joined cell has rearranged, moving an atom of O in IrO₂ by 1.6 Å, and another search could end elsewhere.", "The crystals have begun to react or mix, and the values include that. These atoms have lost at least half of their shortest bonds to their own crystal, and are bonded to the other: 1 O of IrO₂ (from Ir to B)."]}, "run_times": ["structure search with the learned potential PET-MAD and D3 (72 atoms): 153 s on 16 vCPUs (AMD EPYC).", "r²SCAN+rVV10 relaxation of a slab in our DFT code, 3 runs (36 to 72 atoms): 44 to 166 s each on 16 vCPUs (AMD EPYC, Intel Xeon).", "r²SCAN+rVV10 single point of a slab in our DFT code, 3 runs (36 to 72 atoms): 20 to 78 s each on 16 vCPUs (AMD EPYC)."]}